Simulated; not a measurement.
{"formula": "Sr2SnS3F2", "space_group": "Pnma", "property": "electric field gradients and quadrupole couplings", "method": {"name": "r²SCAN", "program": "dft", "known_error": "In our tests on 74 crystals, 83 quadrupole couplings of various elements lay typically 10% from the measured ones, and within 25% four times in five, though small ones can be far off."}, "notes": ["The gradients are for atoms at rest. Vzz is the tensor's principal value of largest size. A coupling is the size of eQVzz/h, for the isotope's tabulated quadrupole moment Q (Stone, IAEA, INDC(NDS)-0833, 2021). A site's number counts its element's sites in the structure's order.", "Spin–orbit coupling is left out, which can move the gradients at and beside Sn. In our tests it moved some heavy elements' by next to nothing, and Bi's in Bi₂Se₃ by over half.", "The remaining notes are on the crystal's structure and ground state.", "The gap in r²SCAN is typically 20 to 30% too narrow, by our tests."], "values": {"sites": {"Sr": {"Vzz_1e21_V_per_m2": 2.93, "asymmetry": 0.11, "isotope": "87Sr", "quadrupole_coupling_size_MHz": 21.6, "highest_NQR_line_MHz": 3.6}, "Sn": {"Vzz_1e21_V_per_m2": -17.9, "asymmetry": 0.3}, "S1": {"Vzz_1e21_V_per_m2": -13.8, "asymmetry": 0.4, "Vzz_axis": "along b", "isotope": "33S", "quadrupole_coupling_size_MHz": 23.1, "highest_NQR_line_MHz": 11.9}, "S2": {"Vzz_1e21_V_per_m2": 16.8, "asymmetry": 0.05, "Vzz_axis": "towards a neighbouring Sn", "isotope": "33S", "quadrupole_coupling_size_MHz": 28.1, "highest_NQR_line_MHz": 14.1}, "F": {"Vzz_1e21_V_per_m2": -0.24, "asymmetry": 0.06}}}, "structure": {"cell": {"a": 5.967, "b": 18.898, "c": 5.975}, "sites": [["Sr", "8d", 0.2469, 0.073, -0.0024], ["Sn", "4c", 0.343, 0.25, 0.5727], ["S", "4c", 0.2511, 0.25, -0.0238], ["S", "8d", 0.2571, 0.6326, -0.0137], ["F", "8d", 0.0008, 0.4997, 0.2525]], "relaxed_in": "r²SCAN", "starting_structure": "a measured one from the Crystallography Open Database"}, "ground_state": {"method": "r²SCAN", "program": "dft", "energy_above_hull_meV_per_atom": 0, "magnetic_order": "none"}, "notes_on_the_results": {"notes": ["By Löwdin's projections, S1's p orbital along the axis of Vzz holds 1.78 electrons, and the two across it 1.44 each on average; S2's p orbital along the axis of Vzz holds 1.28 electrons, and the two across it 1.72 each on average. These counts move charge from anions to cations, so they compare only between sites with like neighbours, and to about 0.03 electron. In our tests such counts followed large changes of a gradient, but not always those of about 10%."]}, "run_times": {"this_property": ["r²SCAN single point with electric field gradients (32 atoms, 80 k-points): 11 s on 16 vCPUs (AMD EPYC).", "r²SCAN single point (32 atoms, 80 k-points): 16 s on 16 vCPUs (AMD EPYC).", "Together these used 7.2 vCPU-minutes."]}}